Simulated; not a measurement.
{"formula": "Fe2AlCl8", "space_group": "C2/m", "property": "refractive index and optical absorption", "method": {"name": "r²SCAN+U+rVV10 by independent particles, moved to HSE06's gap, without excitons, local fields, phonons or spin–orbit coupling", "program": "dft", "known_error": "Our tests don't cover a spectrum that fails its checks."}, "notes": ["HSE06 can hold up moments and open a false gap in a compound that is really a metal, as many with one d electron or a mixed valence are.", "The remaining notes are on the crystal's structure and ground state.", "In our tests on five chlorides and bromides, the gap in r²SCAN with a U was up to 1.5 eV too narrow.", "r²SCAN+U+rVV10 can choose the wrong magnetic order, or give one to a crystal that really has none."], "caution": "Some of these results are doubtful; see the notes after them.", "values": {"refractive_index_at_589_nm": null, "onset_of_direct_absorption_at_1_per_μm_eV": null}, "structure": {"cell": {"a": 13.082, "b": 7.032, "c": 5.957, "beta": 89.78}, "sites": [["Fe", "4i", 0.1642, 0, 0.4129], ["Al", "2a", 0, 0, 0], ["Cl", "4i", 0.1563, 0, 0.795], ["Cl", "4i", 0.324, 0, 0.3196], ["Cl", "8j", 0.0689, 0.2311, 0.231]], "relaxed_in": "r²SCAN+U+rVV10 (U = 2.5 eV on Fe)", "starting_structure": "a calculated one from the Alexandria database"}, "ground_state": {"method": "r²SCAN+U+rVV10", "program": "dft", "energy_above_hull_meV_per_atom": 133, "magnetic_order": "antiferromagnetic", "kind_of_order_is_decided_in_this_method": false}, "notes_on_the_results": {"notes": ["The unshifted direct gap is under 0.15 eV. The dipoles grow as one over that gap, and a shift doesn't shrink them, so the absorption near the edge can be far too high. So none of the figures in these notes is given as a value.", "Optical spectrum by independent particles, in the DFT code with r²SCAN+U+rVV10, without excitons, local fields, phonons or spin–orbit coupling. Every transition is moved up by 0.74 eV, which makes the least direct gap 0.83 eV, as in HSE06. The band gap in HSE06 is 0.74 eV, and without phonons nothing is absorbed between the two.", "The transition across r²SCAN+U+rVV10's least direct gap is weak: its Kane energy 2|p|²/m is 0.03 eV, as a mean over polarisations. No transition at that point up to 3.0 eV higher has a mean Kane energy of 1 eV. But absorption is strong just above that gap, from transitions at other k-points, so this one doesn't describe the edge, which is given no Kane energy.", "Averaged over polarisations, absorption reaches 1 per μm (10⁴ cm⁻¹) at 0.83 eV, which is 0.08 eV above the band gap of 0.74 eV, and 10 per μm at 0.83 eV. At 589 nm (2.10 eV) it is 0.07 per μm.", "Some polarisation reaches 1 per μm at 0.83 eV, and each has done so by 2.16 eV. But they don't all reach it at once until 2.55 eV, so no spread is given.", "Up to 8 eV, the mean ε₂, smoothed by 0.1 eV, has 7 peaks, of which the lowest in energy and the most prominent are 27 at 0.9 eV, 2.2 at 4.5 eV, 1.3 at 5.1 eV and 1.6 at 7.5 eV.", "With the ions held, the mean permittivity is 8.78 in the static limit, for a long-wave index of 2.96 and a birefringence of 2.603. At 589 nm the mean refractive index is 1.52 (0.00 at 39° from c, 1.84 at 4° from b and 1.92 at 39° from a), with a birefringence of 1.916. That photon's energy lies above the direct gap, so the index there is the real part of a complex one, and can change fast with the wavelength. The mean index rises by 0.3768 from 656 to 486 nm, for an Abbe number of 1.4, which doesn't count, since the crystal absorbs at or near those wavelengths.", "Sunlight (AM1.5G) offers 58.1 mA/cm² above the band gap of 0.74 eV, of which a film 500 nm thick on a mirror, with no reflection at its front, absorbs 31.2 by direct transitions. With only the radiative loss of a perfect absorber with that gap, the film's efficiency would be 12.9%.", "The shift exceeds the gap that it corrects, so the strength of the absorption near the edge is uncertain. In a magnet one shift for all transitions is crude, and those within an ion's own shell, which colour many such crystals, are missing. Local fields would lower the index and the absorption most for light polarised perpendicular to its chains.", "The remaining notes are on the crystal's structure and ground state.", "The crystal's relaxation moved far from the starting structure.", "The magnetic order is undecided, since the lowest states are too close to rank with confidence."]}, "run_times": {"this_property": ["HSE06 single point with band energies, 3 runs (22 atoms, 18 k-points, bands at 7 k-points, spin-polarised): 55 to 93 s each on 32 vCPUs (Intel Xeon), summing to 3.9 min.", "PBEsol+U single point, 2 runs (22 atoms, 4 k-points, spin-polarised): 20 to 32 s each on 4 vCPUs (Intel Xeon).", "PBEsol+U search for the lowest filling of the orbitals (22 atoms, 4 k-points, spin-polarised, light settings): 4.9 min on 4 vCPUs (Intel Xeon).", "r²SCAN+U+rVV10 single point with independent-particle optics (22 atoms, 168 k-points, 84-point k-mesh for the optics, 211 bands, k·p interpolation between the k-points, spin-polarised): 3.5 min on 16 vCPUs (Intel Xeon).", "r²SCAN+U+rVV10 single point with independent-particle optics (22 atoms, 168 k-points, 1 k-point for the optics, 48 empty bands, spin-polarised): 4.5 min on 16 vCPUs (Intel Xeon).", "Together these used 4.6 vCPU-hours."]}}